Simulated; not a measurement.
{"molecule": "4-MeC6H4NH2", "what": "The cross section and rate for the ionisation of 4-methylaniline by electrons, with its polarisability, in the gas", "formula": "C7H9N", "smiles": "Nc1ccc(C)cc1", "about": "Each species is calculated as one molecule in vacuum, in its lowest form found. Molecules are chosen to fill series, and some have never been made.", "series": ["The ions of the anilines 4-XC6H4NH2, in the gas"], "method": {"structure": "The lowest form found of the neutral, a singlet, from starts that the learned potential OrbMol-v2 proposed. It was relaxed in ωB97X-D3(BJ), in PySCF.", "cross_section": "The binary-encounter-Bethe (BEB) model of Kim and Rudd (Phys. Rev. A 50, 3954), a formula with no fitted constant, on the binding and kinetic energies of Hartree–Fock orbitals from PySCF 2.15.1. Those are in def2-TZVP. The level with the largest share (98%) of the orbital that ωB97X-D3(BJ)'s ion lacks is moved to ωB97M-V's vertical ionisation energy, as is any that lies above that, and the others keep Hartree–Fock's energies, which are often too deep. The rates depend strongly on those levels, so they're rougher than the peak. It's the total over all the ions that a collision gives, but leaves out excitation followed by autoionisation. Orbitals of like energies are listed together.", "on_G₀W₀'s_levels": "The same sum, on ωB97X-D3(BJ)'s orbitals in that basis, with their binding energies from PySCF's G₀W₀ (density-fitted, by analytic continuation), and with no level moved. Each estimates a band of the photoelectron spectrum, without spin–orbit coupling, though beyond about 20 eV a real band often breaks up into satellites. Levels that DFT puts deeper than 40 eV only keep DFT's energies, and are marked so. A level's make-up is Löwdin's, in the free atoms' orbitals.", "dipole_and_polarisability": "ωB97M-V without its VV10 term, in PySCF, with all electrons in x2c-TZVPPall and diffuse functions. The polarisability is the electronic part alone, from the dipole in small static fields."}, "checks_against_measurements": ["On 13 measured peak cross sections of main-group molecules (etchants, CO2 and halides of Si, Ga, Ge and Sn), BEB on Hartree–Fock's levels is off by a mean of 1.54 Å² (20.6%), and it misses the limits that were set beforehand (20% in values, 50% in their differences, and 85% of those with the right sign). Its mean signed error is -9.8%, and its largest is 3.71 Å². Its differences between related molecules are 38% off, and 10 of the 11 that are clearly not zero have the right sign. On those 13, BEB on G₀W₀'s levels is off by 22.7%, and misses the limits too. On 7 more (alcohols, oxides of nitrogen and C2H2), which are too few to judge, the two are off by 12.5% and 20.6%, or 16.1% and 19.5% with a rough value for SiMe4.", "The rates, and the cross sections away from the peak, aren't checked.", "On 240 measured photoelectron bands up to 20 eV, of 50 small closed-shell molecules with no metal (matched in order), G₀W₀ is off by a mean of 0.24 eV (1.6%) and at most 1.0 eV, which passes the limit of 3% that was set beforehand. On 58 measured first bands of closed shells, many with heavy atoms, G₀W₀ is off by a mean of 0.15 eV (1.3%) and at most 0.5 eV, which passes the limit of 3% that was set beforehand. Radicals' aren't checked.", "On 16 measured polarisabilities (of hydrides, halides, three metallocenes and OsO4), ωB97M-V is off by a mean of 0.31 Å³ (3.6%), which passes the limit of 6% that was set beforehand, as do its trends. Its mean signed error is -2.2%, and its largest is 0.93 Å³. Its differences between related molecules are 11% off, and 23 of the 23 that are clearly not zero have the right sign."], "vertical_ionisation_energy_eV": {"ωB97M-V": 7.65, "PBE0-D3(BJ)": 7.56, "r²SCAN-D4": 7.47, "B2GP-PLYP-D3(BJ)": 7.71, "CCSD(T)": 7.79}, "Hartree–Fock_orbitals_[binding_eV,kinetic_eV,electrons]": [[7.7, 34.2, 2, "moved to the ionisation energy"], [9.1, 27.9, 2], [11.9, 33.8, 2], [13.0, 37.3, 2], [13.4, 40.1, 2], [14.3, 31.3, 4], [15.4, 25.3, 2], [15.6, 32.2, 2], [15.9, 36.5, 2], [16.4, 37.5, 2], [17.2, 35.0, 2], [18.7, 34.6, 4], [21.4, 39.6, 2], [22.5, 37.3, 2], [24.8, 40.7, 2], [27.5, 41.4, 4], [30.7, 40.9, 2], [33.1, 47.2, 2], [305.6, 435.9, 14], [423.4, 601.8, 2]], "BEB_cross_section_Å²": {"8 eV": 0.0816, "10 eV": 0.743, "12 eV": 1.57, "15 eV": 3.11, "20 eV": 6.6, "30 eV": 12.0, "50 eV": 16.7, "70 eV": 17.7, "100 eV": 17.3, "200 eV": 13.7, "500 eV": 8.06, "1000 eV": 4.89}, "its_peak": {"eV": 74, "Å²": 17.8}, "BEB_rate_coefficient_for_Maxwellian_electrons_m³_per_s": {"kT = 2 eV": {"value": 8.6e-16, "with_the_methods'_highest_and_lowest_ionisation_energies": [8.1e-16, 9.4e-16]}, "kT = 3 eV": {"value": 5.1e-15, "with_the_methods'_highest_and_lowest_ionisation_energies": [4.9e-15, 5.3e-15]}, "kT = 5 eV": {"value": 2.7e-14, "with_the_methods'_highest_and_lowest_ionisation_energies": [2.6e-14, 2.8e-14]}, "kT = 10 eV": {"value": 1.3e-13, "with_the_methods'_highest_and_lowest_ionisation_energies": [1.2e-13, 1.3e-13]}}, "on_G₀W₀'s_levels": {"G₀W₀_levels_[binding_eV,kinetic_eV,electrons,make-up]": [[7.7, 37.9, 2, "68% C 2p, 26% N 2p"], [9.0, 29.9, 2, "98% C 2p"], [10.8, 35.5, 2, "50% C 2p, 41% N 2p"], [11.9, 38.0, 2, "68% C 2p, 31% H 1s"], [12.2, 41.4, 2, "82% C 2p"], [13.0, 29.8, 2, "68% C 2p"], [13.4, 33.1, 2, "63% C 2p, 33% H 1s"], [14.3, 28.9, 2, "70% C 2p, 23% H 1s"], [14.3, 33.4, 4, "70% C 2p, 22% H 1s"], [14.9, 37.5, 2, "61% C 2p"], [15.6, 36.6, 2, "46% C 2p, 30% H 1s"], [17.1, 33.8, 2, "46% C 2p, 25% N 2p"], [17.1, 36.5, 2, "41% N 2p, 31% C 2p"], [19.0, 40.1, 2, "46% C 2p, 25% C 2s"], [19.8, 37.6, 2, "51% C 2p, 26% C 2s"], [21.7, 42.1, 2, "43% C 2s, 25% C 2p"], [23.3, 42.6, 2, "59% C 2s, 27% C 2p"], [23.8, 41.4, 2, "50% C 2s, 26% C 2p"], [26.0, 41.5, 2, "59% C 2s, 21% C 2p"], [28.4, 48.1, 2, "42% N 2s, 29% C 2s"], [279.6, 435.4, 14, "99% C 1s", "DFT's"], [392.2, 601.3, 2, "100% N 1s", "DFT's"]], "BEB_cross_section_Å²": {"8 eV": 0.0553, "10 eV": 0.673, "12 eV": 1.57, "15 eV": 3.63, "20 eV": 7.87, "30 eV": 14.1, "50 eV": 19.1, "70 eV": 20.1, "100 eV": 19.4, "200 eV": 15.3, "500 eV": 8.91, "1000 eV": 5.39}, "its_peak": {"eV": 72, "Å²": 20.1}, "BEB_rate_coefficient_for_Maxwellian_electrons_m³_per_s": {"kT = 2 eV": 8.9e-16, "kT = 3 eV": 5.6e-15, "kT = 5 eV": 3.1e-14, "kT = 10 eV": 1.5e-13}, "agreement": "Its first level, at 7.74 eV, is 1% above ωB97M-V's vertical ionisation energy. Its peak is 13% above that on Hartree–Fock's levels, and its rate at kT = 3 eV is 10% above theirs."}, "in_ωB97M-V": {"dipole_moment_D": 1.23, "mean_polarisability_Å³": 14.1}, "atoms_in_ωB97X-D3(BJ)_Å": "N 0.000 0.000 0.000; C -1.386 -0.209 -0.016; C -2.261 0.725 0.557; C -3.640 0.536 0.493; C -4.201 -0.580 -0.140; C -5.698 -0.763 -0.234; C -3.317 -1.508 -0.707; C -1.936 -1.332 -0.651; H 0.555 -0.838 -0.087; H 0.330 0.589 0.749; H -1.853 1.609 1.057; H -4.299 1.280 0.952; H -6.092 -0.349 -1.178; H -6.216 -0.253 0.592; H -5.974 -1.828 -0.203; H -3.719 -2.396 -1.205; H -1.272 -2.074 -1.105", "run_times": ["ωB97X-D3(BJ) relaxations of a neutral species, with its vibrations, and its single points in four functionals and with spin–orbit coupling, and its ions at that structure, its Hartree–Fock orbitals and its dipole in small fields, in PySCF (17 atoms): 573 s on 8 vCPUs (AMD EPYC).", "ωB97X-D3(BJ) single points of a neutral and its cation, with the neutral's Hartree–Fock orbitals and G0W0 levels, in PySCF (17 atoms): 64 s on 8 vCPUs (AMD EPYC)."]}